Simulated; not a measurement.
{"material": "BiOBr on In₂Se₃-tet", "family": "stacked monolayers of unlike semiconductors", "design": {"first": "In2Se3-tet", "second": "BiOBr"}, "what": "The band offsets of one monolayer on another. The barrier for an electron is the second sheet's conduction edge less the first's, and for a hole the first's valence edge less the second's. Where a sheet's two faces are of different elements, the one named last faces the other sheet. A polar sheet's free structure may be given either way up. No sheet's stability was tested. Structures are Cartesian, in Å.", "method": "The programs are VASP 6.6.1 (our patched build r9) and our DFT code, both without spin polarisation. Each free sheet is relaxed in r²SCAN+rVV10 in VASP, within its structure type, after a rough relaxation in PBEsol. Its band edges against the vacuum are from HSE06 in VASP, plus a shift by spin–orbit coupling. Its r²SCAN edges, which are given for comparison, are also VASP's, without the coupling. For In₂Se₃-tet, the spin–orbit shift is from r²SCAN in VASP. The rise in the vacuum level across In₂Se₃-tet is from HSE06 in VASP, without the coupling. For BiOBr, the spin–orbit shift is the difference between HSE06's bands with and without the coupling, in our DFT code. That sheet's bands are then interpolated onto a finer k-mesh, with the help of r²SCAN's bands with the coupling, also from our DFT code. A slightly strained common cell gives the spacing, the binding and the dipole that joining makes, which is added to the offsets. The stack is relaxed in r²SCAN+rVV10 in VASP, with no dipole correction, and then in our DFT code, with a dipole correction, to forces of 0.03 eV/Å. Its binding and dipole are from single points in r²SCAN+rVV10 in our DFT code, with a dipole correction and without spin–orbit coupling. The common cell stands for a twisted or incommensurate stack, on which the spacing and binding depend. The sheets' mixing of states and screening of each other are left out, as are excitons, and an alloy is one ordered cell. The check against measurements used only VASP, with spin–orbit shifts from r²SCAN, so the steps in our DFT code are untested against measurement.", "check_against_measurements": {"summary": "No barrier for electrons was scored against a measurement in this family. Five between dichalcogenides of Mo, W or Pt were missed by 0.07 eV on average (Baranowski 2017, Li 2021, Catanzaro 2023, Zhao 2024, Zhang 2025). The one that was found for another sheet, from MoS₂ into BN, is converted from two measurements for holes that disagree (Xing 2020, Huberich 2026), and the calculation is 1.3 eV under their mean. The barrier for holes failed its check, mostly through doubtful measurements that it missed by up to 2.8 eV, as from WSe₂ into SnS₂ (Zribi 2019). It was 0.4 to 0.5 eV too small into BN from three dichalcogenides (Ulstrup 2019, Sushko 2020, Magorrian 2022), and 0.4 too large from MoSe₂ into PbI₂ (Xiao 2020). From WS₂ into GaS it is 0.97 eV, against 0.58 for stoichiometric GaS and 0.92 for a sulphur-poor film (Lu 2021). The least change below is a guess from those misses. No binding energy was checked.", "properties": {"barrier for electrons": {"bar": "unchecked", "least_change_taken_as_resolved": "0.6 eV"}}, "failed": {"barrier for holes": "an error in a change of 1.12 eV, against a bar of 0.35 and 1.07 for predicting no change, mostly through three doubtful measurements among nine"}}, "first": {"name": "In2Se3-tet", "formula": "In2Se3", "structure_type": "the polar α form, whose octahedral In is nearer the other sheet for oct, and whose tetrahedral In for tet", "edges_against_the_facing_vacuum_eV": {"r2SCAN": {"valence": -5.31, "conduction": -4.104}, "HSE06": {"valence": -5.556, "conduction": -3.999}, "HSE06_with_spin_orbit_shift": {"valence": -5.501, "conduction": -3.997}}, "edges_in_this_cell's_zone": ["Γ", "Γ"], "gap_eV": 1.504, "least_direct_gap_eV": 1.504, "vacuum_rise_from_far_to_facing_side_eV": -1.433, "before_relaxing": {"symbols": ["Se", "In", "Se", "In", "Se"], "cell": [[4.0348, 0.0, 0.0], [-2.0174, 3.494239, 0.0], [0.0, 0.0, 20.217328]], "positions": [[0.0, 0.0, 7.0], [0.0, 2.329493, 8.199109], [0.0, 2.329493, 10.819109], [2.0174, 1.164746, 12.018218], [0.0, 0.0, 13.217328]]}, "relaxed": {"symbols": ["Se", "In", "Se", "In", "Se"], "cell": [[4.032916, 0.0, 0.0], [-2.016458, 3.492607, 0.0], [0.0, 0.0, 20.744168]], "positions": [[0.0, 0.0, 7.0], [-0.0, 2.328405, 8.237844], [-0.0, 2.328405, 10.748834], [2.016458, 1.164202, 12.42927], [0.0, 0.0, 13.744168]]}}, "second": {"name": "BiOBr", "formula": "BiOBr", "structure_type": "square, like PbFCl", "edges_against_the_facing_vacuum_eV": {"r2SCAN": {"valence": -7.564, "conduction": -4.671}, "HSE06": {"valence": -7.965, "conduction": -4.554}, "HSE06_with_spin_orbit_shift": {"valence": -7.894, "conduction": -4.886}}, "edges_in_this_cell's_zone": ["0.43 Å⁻¹ from Γ", "Γ"], "gap_eV": 3.008, "least_direct_gap_eV": 3.494, "vacuum_rise_from_far_to_facing_side_eV": 0.0, "before_relaxing": {"symbols": ["Br", "Bi", "O", "O", "Bi", "Br"], "cell": [[3.876, 0.0, 0.0], [0.0, 3.876, 0.0], [0.0, 0.0, 19.5568]], "positions": [[0.0, 1.938, 7.0], [1.938, 0.0, 8.57], [0.0, 0.0, 9.7784], [1.938, 1.938, 9.7784], [0.0, 1.938, 10.9868], [1.938, 0.0, 12.5568]]}, "relaxed": {"symbols": ["Br", "Bi", "O", "O", "Bi", "Br"], "cell": [[3.898325, 0.0, 0.0], [0.0, 3.898325, 0.0], [0.0, 0.0, 19.696938]], "positions": [[0.0, 1.949162, 7.0], [1.949162, 0.0, 8.593389], [0.0, 0.0, 9.848469], [1.949162, 1.949162, 9.848469], [0.0, 1.949162, 11.103549], [1.949162, 0.0, 12.696938]]}}, "alignment": "type II, with electrons in BiOBr and holes in In₂Se₃-tet, 0.58 eV apart", "barriers_from_first_into_second_eV": {"electron": -0.922, "hole": 2.426}, "stack": {"principal_strains": [[0.0116, -0.0165], [0.0174, -0.0112]], "spacing_A": 3.424, "rigid_binding_meV_per_A2": 11.41, "rise_of_second_sheet_by_the_dipole_eV": -0.033, "before_relaxing": {"symbols": ["Se", "In", "Se", "In", "Se", "Se", "In", "Se", "In", "Se", "Se", "In", "Se", "In", "Se", "Se", "In", "Se", "In", "Se", "Se", "In", "Se", "In", "Se", "Se", "In", "Se", "In", "Se", "Se", "In", "Se", "In", "Se", "Se", "In", "Se", "In", "Se", "Se", "In", "Se", "In", "Se", "Se", "In", "Se", "In", "Se", "Se", "In", "Se", "In", "Se", "Se", "In", "Se", "In", "Se", "Br", "Bi", "O", "O", "Bi", "Br", "Br", "Bi", "O", "O", "Bi", "Br", "Br", "Bi", "O", "O", "Bi", "Br", "Br", "Bi", "O", "O", "Bi", "Br", "Br", "Bi", "O", "O", "Bi", "Br", "Br", "Bi", "O", "O", "Bi", "Br", "Br", "Bi", "O", "O", "Bi", "Br", "Br", "Bi", "O", "O", "Bi", "Br", "Br", "Bi", "O", "O", "Bi", "Br", "Br", "Bi", "O", "O", "Bi", "Br", "Br", "Bi", "O", "O", "Bi", "Br"], "cell": [[12.213703, 0.0, 0.0], [-3.863859, 13.768418, 0.0], [0.0, 0.0, 29.753106]], "positions": [[6.262383, 10.326313, 13.744168], [6.227821, 8.031577, 12.506324], [6.227821, 8.031577, 9.995334], [4.209485, 9.178945, 8.314898], [6.262383, 10.326313, 7.0], [8.246156, 6.884209, 13.744168], [8.211594, 4.589472, 12.506324], [8.211594, 4.589472, 9.995334], [6.193258, 5.736841, 8.314898], [8.246156, 6.884209, 7.0], [10.22993, 3.442104, 13.744168], [10.195367, 1.147368, 12.506324], [10.195367, 1.147368, 9.995334], [8.177031, 2.294737, 8.314898], [10.22993, 3.442104, 7.0], [2.191149, 10.326313, 13.744168], [2.156586, 8.031577, 12.506324], [2.156586, 8.031577, 9.995334], [0.13825, 9.178945, 8.314898], [2.191149, 10.326313, 7.0], [4.174922, 6.884209, 13.744168], [4.140359, 4.589472, 12.506324], [4.140359, 4.589472, 9.995334], [2.122024, 5.736841, 8.314898], [4.174922, 6.884209, 7.0], [6.158695, 3.442104, 13.744168], [6.124133, 1.147368, 12.506324], [6.124133, 1.147368, 9.995334], [4.105797, 2.294737, 8.314898], [6.158695, 3.442104, 7.0], [8.142469, 0.0, 13.744168], [4.244047, 11.473681, 12.506324], [4.244047, 11.473681, 9.995334], [2.225711, 12.62105, 8.314898], [8.142469, 0.0, 7.0], [-1.880086, 10.326313, 13.744168], [-1.914648, 8.031577, 12.506324], [-1.914648, 8.031577, 9.995334], [8.280719, 9.178945, 8.314898], [-1.880086, 10.326313, 7.0], [0.103688, 6.884209, 13.744168], [0.069125, 4.589472, 12.506324], [0.069125, 4.589472, 9.995334], [10.264492, 5.736841, 8.314898], [0.103688, 6.884209, 7.0], [2.087461, 3.442104, 13.744168], [2.052898, 1.147368, 12.506324], [2.052898, 1.147368, 9.995334], [0.034563, 2.294737, 8.314898], [2.087461, 3.442104, 7.0], [4.071234, 0.0, 13.744168], [0.172813, 11.473681, 12.506324], [0.172813, 11.473681, 9.995334], [-1.845523, 12.62105, 8.314898], [4.071234, 0.0, 7.0], [0.0, 0.0, 13.744168], [8.315282, 11.473681, 12.506324], [8.315282, 11.473681, 9.995334], [6.296946, 12.62105, 8.314898], [0.0, 0.0, 7.0], [9.42488, 3.299186, 22.753106], [8.167192, 5.802534, 21.159717], [10.008327, 5.176697, 19.904637], [7.583746, 3.925023, 19.904637], [9.42488, 3.299186, 18.649557], [8.167192, 5.802534, 17.056168], [4.394128, 13.312581, 22.753106], [7.000299, 2.047511, 21.159717], [8.841433, 1.421674, 19.904637], [6.416852, 0.17, 19.904637], [4.394128, 13.312581, 18.649557], [7.000299, 2.047511, 17.056168], [6.909504, 8.305884, 22.753106], [5.651816, 10.809232, 21.159717], [7.492951, 10.183395, 19.904637], [5.06837, 8.931721, 19.904637], [6.909504, 8.305884, 18.649557], [5.651816, 10.809232, 17.056168], [5.74261, 4.550861, 22.753106], [4.484923, 7.054209, 21.159717], [6.326057, 6.428372, 19.904637], [3.901476, 5.176698, 19.904637], [5.74261, 4.550861, 18.649557], [4.484923, 7.054209, 17.056168], [4.575717, 0.795838, 22.753106], [3.318029, 3.299186, 21.159717], [5.159163, 2.673349, 19.904637], [2.734582, 1.421675, 19.904637], [4.575717, 0.795838, 18.649557], [3.318029, 3.299186, 17.056168], [3.227234, 9.557558, 22.753106], [1.969546, 12.060906, 21.159717], [3.810681, 11.435069, 19.904637], [1.3861, 10.183395, 19.904637], [3.227234, 9.557558, 18.649557], [1.969546, 12.060906, 17.056168], [2.060341, 5.802535, 22.753106], [0.802653, 8.305883, 21.159717], [2.643787, 7.680046, 19.904637], [0.219206, 6.428372, 19.904637], [2.060341, 5.802535, 18.649557], [0.802653, 8.305883, 17.056168], [0.893447, 2.047512, 22.753106], [-0.364241, 4.55086, 21.159717], [1.476894, 3.925023, 19.904637], [11.266016, 2.673349, 19.904637], [0.893447, 2.047512, 18.649557], [-0.364241, 4.55086, 17.056168], [8.076398, 12.060907, 22.753106], [10.682569, 0.795837, 21.159717], [0.31, 0.17, 19.904637], [6.235263, 12.686744, 19.904637], [8.076398, 12.060907, 18.649557], [10.682569, 0.795837, 17.056168], [-0.455036, 10.809232, 22.753106], [-1.712723, 13.31258, 21.159717], [0.128411, 12.686743, 19.904637], [-2.29617, 11.435069, 19.904637], [-0.455036, 10.809232, 18.649557], [-1.712723, 13.31258, 17.056168], [-1.621929, 7.054209, 22.753106], [9.334086, 9.557557, 21.159717], [-1.038483, 8.93172, 19.904637], [8.750639, 7.680046, 19.904637], [-1.621929, 7.054209, 18.649557], [9.334086, 9.557557, 17.056168]]}, "relaxed": {"symbols": ["Se", "In", "Se", "In", "Se", "Se", "In", "Se", "In", "Se", "Se", "In", "Se", "In", "Se", "Se", "In", "Se", "In", "Se", "Se", "In", "Se", "In", "Se", "Se", "In", "Se", "In", "Se", "Se", "In", "Se", "In", "Se", "Se", "In", "Se", "In", "Se", "Se", "In", "Se", "In", "Se", "Se", "In", "Se", "In", "Se", "Se", "In", "Se", "In", "Se", "Se", "In", "Se", "In", "Se", "Br", "Bi", "O", "O", "Bi", "Br", "Br", "Bi", "O", "O", "Bi", "Br", "Br", "Bi", "O", "O", "Bi", "Br", "Br", "Bi", "O", "O", "Bi", "Br", "Br", "Bi", "O", "O", "Bi", "Br", "Br", "Bi", "O", "O", "Bi", "Br", "Br", "Bi", "O", "O", "Bi", "Br", "Br", "Bi", "O", "O", "Bi", "Br", "Br", "Bi", "O", "O", "Bi", "Br", "Br", "Bi", "O", "O", "Bi", "Br", "Br", "Bi", "O", "O", "Bi", "Br"], "cell": [[12.213703, 0.0, 0.0], [-3.863859, 13.768418, 0.0], [0.0, 0.0, 29.921116]], "positions": [[6.270815, 10.255905, 13.742862], [6.182396, 7.958581, 12.474526], [6.262999, 8.07237, 9.975823], [4.263414, 9.239371, 8.315333], [6.302769, 10.392607, 7.025647], [8.216641, 6.878967, 13.745199], [8.155622, 4.526083, 12.562357], [8.237729, 4.645087, 10.056593], [6.245386, 5.798215, 8.316972], [8.296416, 6.917966, 7.013791], [10.170246, 3.39796, 13.835091], [10.147563, 1.065181, 12.608501], [10.227855, 1.182629, 10.101273], [8.224231, 2.355673, 8.41959], [10.256664, 3.465667, 7.073446], [2.186994, 10.255627, 13.801733], [2.088556, 7.962807, 12.509316], [2.185815, 8.07031, 10.006589], [0.196274, 9.234639, 8.3393], [2.230104, 10.39051, 7.041086], [4.139775, 6.840965, 13.706192], [4.069196, 4.499144, 12.520861], [4.167116, 4.636866, 10.02066], [2.16952, 5.795009, 8.324742], [4.207672, 6.921892, 7.005655], [6.105231, 3.435298, 13.813243], [6.10133, 1.087859, 12.612394], [6.159008, 1.193279, 10.10372], [4.153526, 2.361139, 8.385238], [6.204047, 3.463616, 7.061735], [8.120077, -0.066694, 13.865587], [4.214539, 11.406845, 12.568044], [4.282884, 11.500675, 10.060709], [2.279128, 12.68124, 8.409076], [4.31303, 13.818308, 7.092528], [-1.868037, 10.295906, 13.7759], [-1.946542, 7.983473, 12.517035], [-1.879553, 8.080333, 10.012615], [8.338814, 9.241275, 8.307962], [-1.824141, 10.388231, 7.033323], [0.063212, 6.83613, 13.771326], [-0.017809, 4.505506, 12.550487], [0.092384, 4.635819, 10.047817], [10.31602, 5.792595, 8.352608], [0.134679, 6.920242, 7.022203], [2.027838, 3.403621, 13.783632], [2.017672, 1.064818, 12.580435], [2.08834, 1.185044, 10.075531], [0.078397, 2.356974, 8.395774], [2.115476, 3.465254, 7.054635], [4.060287, -0.031496, 13.846073], [0.174241, 11.430829, 12.568151], [0.217351, 11.512231, 10.06079], [-1.792042, 12.688615, 8.378599], [0.25787, 13.816239, 7.080955], [-0.015212, -0.065743, 13.821391], [8.305216, 11.409171, 12.534137], [8.359494, 11.50451, 10.030932], [6.347545, 12.684943, 8.388323], [8.384991, 13.819184, 7.074278], [9.422705, 3.291417, 22.876926], [8.160262, 5.792949, 21.294411], [10.002973, 5.16942, 20.03455], [7.579292, 3.912249, 20.054294], [9.414181, 3.290851, 18.791181], [8.157814, 5.762932, 17.229258], [4.383795, 13.308232, 22.878337], [6.99169, 2.039838, 21.291865], [8.832263, 1.41633, 20.037989], [6.40244, 0.166199, 20.04979], [4.382017, 13.308854, 18.792868], [7.000218, 2.027625, 17.212832], [6.90249, 8.299923, 22.878364], [5.639237, 10.806034, 21.293833], [7.481999, 10.177171, 20.04231], [5.055676, 8.929107, 20.06074], [6.899375, 8.298763, 18.810381], [5.616074, 10.820414, 17.244376], [5.732071, 4.542023, 22.878422], [4.473485, 7.048085, 21.29552], [6.319339, 6.419975, 20.050911], [3.891454, 5.17081, 20.054252], [5.735028, 4.54165, 18.803527], [4.491201, 7.059709, 17.257949], [4.558471, 0.789044, 22.874836], [3.308309, 3.291574, 21.287107], [5.15113, 2.664774, 20.039345], [2.722347, 1.416111, 20.041793], [4.568245, 0.789148, 18.789214], [3.342318, 3.294879, 17.218753], [3.211107, 9.553566, 22.878717], [1.957077, 12.059082, 21.290641], [3.794777, 11.432312, 20.044543], [1.368361, 10.183863, 20.04856], [3.214433, 9.555684, 18.803302], [1.954271, 12.070794, 17.202216], [2.048094, 5.795669, 22.874893], [0.790307, 8.301601, 21.290484], [2.629939, 7.677209, 20.042101], [0.210836, 6.422789, 20.045396], [2.048965, 5.797647, 18.799292], [0.799291, 8.318629, 17.20342], [0.885435, 2.040751, 22.871101], [-0.37418, 4.541429, 21.286877], [1.467145, 3.920714, 20.028544], [11.262692, 2.664601, 20.042707], [0.882463, 2.041623, 18.78869], [-0.355572, 4.550004, 17.191755], [8.069425, 12.056592, 22.873317], [10.672035, 0.788891, 21.286794], [0.29909, 0.164842, 20.026226], [6.225733, 12.682508, 20.050808], [8.064881, 12.055889, 18.795903], [10.658, 0.797229, 17.202063], [-0.471267, 10.804491, 22.873743], [-1.722605, 13.308641, 21.283096], [0.115476, 12.67932, 20.028705], [-2.309215, 11.428729, 20.04324], [-0.464152, 10.804195, 18.791047], [-1.735005, 13.299904, 17.194008], [-1.627868, 7.047285, 22.875368], [9.325339, 9.552944, 21.289639], [-1.04908, 8.924515, 20.03083], [8.744353, 7.667823, 20.053149], [-1.631759, 7.046267, 18.796145], [9.29204, 9.528271, 17.217843]]}}, "run_times": ["HSE06 bands of a free sheet in our DFT code, on 12×12 k-points (6 atoms): 75 s on 16 vCPUs (Intel Xeon).", "HSE06 bands of a free sheet with spin–orbit coupling in our DFT code, on 12×12 k-points (6 atoms): 944 s on 16 vCPUs (Intel Xeon).", "r²SCAN bands of a free sheet with spin–orbit coupling in our DFT code, on 24×24 k-points (6 atoms): 64 s on 16 vCPUs (Intel Xeon).", "relaxation in r²SCAN+rVV10, in our DFT code (126 atoms): 231 s on 16 vCPUs (Intel Xeon).", "single point in r²SCAN+rVV10, in our DFT code, 3 runs (60 to 126 atoms): 47 to 244 s each on 16 vCPUs (AMD EPYC, Intel Xeon)."]}